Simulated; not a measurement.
{"formula": "PbS", "space_group": "Fm-3m", "property": "relaxed structure and ground state", "method": {"name": "r²SCAN+rVV10", "program": "dft", "spin_orbit_shift_from": {"band gap": "r²SCAN+rVV10+SOC", "formation energy": "r²SCAN+rVV10+SOC"}, "in_general": "The crystal is relaxed with density functional theory in a plane-wave PAW code, using r²SCAN+rVV10, with spin. That is r²SCAN, a meta-GGA functional, with the nonlocal rVV10 term for dispersion forces. DFT starts from a learned potential's guess (PET-MAD or PET-OMat) where that lies near the starting structure, and from the starting structure too where the guess goes far. A few collinear magnetic orders are tried wherever a moment survives, and the relaxation keeps the starting symmetry unless such an order lowers it. All this is at 0 K, for perfectly ordered crystals, without zero-point energy, spin–orbit coupling or a Hubbard U."}, "values": {"volume_Å3_per_atom": 26.22, "density_g_per_cm3": 7.58, "formation_energy_eV_per_atom": -0.671, "cohesive_energy_eV_per_atom": 3.76, "band_gap_eV": 0.59, "least_direct_gap_eV": 0.59, "formation_energy_with_spin_orbit_eV_per_atom": -0.551, "band_gap_with_spin_orbit_eV": 0.1, "magnetic_order": "none"}, "structure": {"cell": {"a": 5.941}, "sites": [["Pb", "4a", 0, 0, 0], ["S", "4b", 0.5, 0.5, 0.5]], "relaxed_in": "r²SCAN+rVV10", "starting_structure": "a measured one from the Crystallography Open Database", "before_relaxation": {"space_group": "Fm-3m", "cell": {"a": 5.93}, "sites": [["Pb", "4a", 0, 0, 0], ["S", "4b", 0.5, 0.5, 0.5]]}}, "measured": ["Measured at 250 K: a = 5.930 Å (Noda et al., Acta Crystallographica C, 1987; COD 9013402). The relaxed volume is 0.6% larger."], "notes_on_the_results": {"notes": ["Relaxed PbS: space group Fm-3m, 2 atoms in the primitive cell, 26.22 Å³ per atom, 7.58 g/cm³", "Neighbours: Pb has 6 S at 2.97 Å [PbS₆ octahedron]. S has 6 Pb at 2.97 Å.", "Formation energy: −0.671 eV per atom, from fcc Pb (space group Fm-3m) and orthorhombic S₈ (space group Fddd).", "Magnetism: no moments survive from a start with parallel spins.", "Band gap (r²SCAN+rVV10): 0.59 eV, direct, at L.", "Band gap in r²SCAN+rVV10, with spin–orbit coupling: 0.10 eV, against 0.59 eV without it. With it the gap is direct, or nearly so. The gaps alone don't show whether the coupling has inverted the bands.", "In r²SCAN+rVV10 the coupling raises the formation energy by 0.120 eV per atom, to −0.551."]}, "run_times": {"this_calculation": ["r²SCAN+rVV10 single point, 2 runs (2 atoms, 6×6×6 k-mesh): 3 s and 12 s (spin-polarised) on 4 vCPUs (Intel Xeon).", "r²SCAN+rVV10 relaxation, 2 runs (2 atoms): 7 s (7×7×7 k-mesh, 5 steps) and 15 s (9×9×9 k-mesh, 4 steps) on 4 vCPUs (Intel Xeon).", "r²SCAN+rVV10 single point with band energies, 2 runs (2 atoms, 432 k-points): 2 s (bands at 97 k-points) and 2 s (bands at 12 k-points) on 4 vCPUs (Intel Xeon).", "r²SCAN+rVV10+SOC single point with band energies, 2 runs (2 atoms, 6×6×6 k-mesh): 8 s (bands at 7 k-points) and 18 s (with a search for the band edges over many further k-points) on 4 vCPUs (Intel Xeon).", "Together these used 4.5 vCPU-minutes."]}}